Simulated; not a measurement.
{"formula": "C5H6N2S", "space_group": "C2/c", "property": "orbital make-up of the electronic states", "method": {"name": "r²SCAN+rVV10, with Löwdin's projections of the states", "program": "our DFT code", "known_error": "In our tests on 61 crystals, our DFT code and VASP agreed within 0.05 eV on a centre and 1 point on a share nine times in ten, but another choice of orbitals often changes a share by 10 to 60% of itself, and typically moves a centre by 0.1 eV, or by 0.3 for an early metal's d and 0.7 for a metal's p."}, "notes": ["Our DFT code projects the states on free atoms' orbitals, made orthogonal by Löwdin's method, and our own script averages over energy, so counts and shares are approximate.", "A shell's centre is the mean energy of the middle 80% of its filled states, over all its element's atoms, and its marks are the means around their 10% and 90% points. Its count includes its share of the bonds, so a formally empty shell has one too.", "Energies are from the valence-band top, and states are counted down to −12 eV. A shell may have gaps between its marks, so its centre is a mean and needn't be a level. Weight in a distant band can pull a mark far out, and the centre too.", "The shares of the highest filled and the lowest empty state are means over any states that are degenerate with them. Those within 0.3 eV can differ, since a flatter band nearby can outweigh that state.", "The rest of the states lies in shells that aren't named, such as most elements' outer s, or in no orbital, as between the atoms.", "The remaining notes are on the crystal's structure and ground state.", "In a crystal of molecules, the gap in r²SCAN+rVV10 was typically 35 to 45% narrower than by G₀W₀ in our tests."], "caution": "Some of these results are doubtful; see the notes after them.", "values": {"filled_shells": {"C 2p": {"electrons_per_atom": 2.7, "centre_eV": -4.95, "lower_mark_eV": -9.7, "upper_mark_eV": -0.6}, "H 1s": {"electrons_per_atom": 0.6, "centre_eV": -7.15, "lower_mark_eV": -10.2, "upper_mark_eV": -4.4}, "N 2p": {"electrons_per_atom": 3.7, "centre_eV": -6.14, "lower_mark_eV": -10.0, "upper_mark_eV": -1.0}, "S 3p": {"electrons_per_atom": 4.4, "centre_eV": -1.35, "lower_mark_eV": -4.8, "upper_mark_eV": -0.2}}, "shares_within_0.3_eV_of_the_valence_band_top_percent": {"C 2p": 51, "S 3p": 43, "N 2p": 4, "H 1s": 1, "the rest": 2}, "shares_within_0.3_eV_of_the_conduction_band_bottom_percent": {"C 2p": 59, "N 2p": 22, "S 3p": 12, "H 1s": 1, "the rest": 6}, "shares_of_the_highest_filled_state_percent": {"C 2p": 53, "S 3p": 43, "N 2p": 3, "the rest": 1}, "shares_of_the_lowest_empty_state_percent": {"C 2p": 59, "N 2p": 23, "S 3p": 12, "H 1s": 1, "the rest": 5}}, "structure": {"cell": {"a": 16.227, "b": 7.289, "c": 9.614, "beta": 100.71}, "sites": [["C", "8f", 0.0238, 0.2159, 0.4392], ["C", "8f", 0.0868, 0.1148, 0.3952], ["C", "8f", 0.1342, 0.2202, 0.6162], ["C", "8f", 0.1563, 0.1172, 0.506], ["C", "8f", 0.1799, 0.2624, 0.7549], ["H", "8f", 0.0182, 0.3468, 0.6316], ["H", "8f", 0.0394, 0.2466, 0.1133], ["H", "8f", 0.0824, 0.0452, 0.295], ["H", "8f", 0.2164, 0.0524, 0.5072], ["H", "8f", 0.2103, 0.287, 0.1088], ["H", "8f", 0.2141, 0.3725, 0.279], ["N", "8f", 0.0531, 0.2787, 0.5709], ["N", "8f", 0.2416, 0.2978, 0.2105], ["S", "8f", 0.1359, 0.3884, 0.871]], "relaxed_in": "r²SCAN+rVV10", "starting_structure": "a measured one from the Crystallography Open Database"}, "ground_state": {"method": "r²SCAN+rVV10", "program": "our DFT code", "energy_above_hull_meV_per_atom": 157, "magnetic_order": "none"}, "notes_on_the_results": {"notes": ["What a shell has below the lowest energy that is counted, as in the 2s bands of N, O and F, is left out, so its count can be short. That limit may run through a band here, so the marks and centres of H 1s and N 2p may depend on it.", "The remaining notes are on the crystal's structure and ground state.", "Its volume ends 6% smaller than in the measured structure from which it began. The calculation leaves out thermal and zero-point expansion."]}, "run_times": {"this_property": ["Our DFT code, r²SCAN+rVV10 single point with density of states (56 atoms, 48 k-points, 486-point k-mesh for the density of states): 75 s on 16 vCPUs (AMD EPYC)."]}}